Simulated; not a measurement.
{"material": "amorphous Ti₆₂Ta₂₃Sc₁₀Zr₅ oxide", "nominal_atomic_percent": {"O": 67.37, "Sc": 3.26, "Ta": 7.5, "Ti": 20.23, "Zr": 1.63}, "how_its_cells_were_made": "The learned potential PET-MAD-S 1.6 cooled 6 melts of about 99 atoms (starting temperature 2800 to 3400 K) at 61 to 74 K/ps, with its pressure corrected to DFT's, to 45% of their starting temperature, and then to 300 K in a few ps. VASP, in r²SCAN+rVV10 without spin, then relaxed each glass's atoms and volume at 0 K. Springs kept the hot anions from pairing. So fast a quench leaves more disorder than a real glass has, and the composition may really crystallise or unmix.", "cells": 6, "density": {"method": "The volume that VASP's r²SCAN+rVV10 gave after the learned potential's quench.", "known_error": "It was 4% from the measured density (root mean square) in 45 oxide glasses and dense films.", "g_per_cm3": 5.08}, "thermal_conductivity": {"method": "Calculated by the harmonic theory of Allen and Feldman, in r²SCAN+rVV10 without spin, by our plane-wave PAW DFT code. That relaxed each cell's atoms again at its volume, to 0.003 eV/Å, and found its force constants by perturbation theory, at 500 eV and Γ. They were interpolated to 4×4×4 wavevectors, with the long-ranged forces of the Born charges. A mode's diffusivity sums its couplings to the others by the heat flux, and we gave that sum's delta function a Gaussian's standard deviation of 1.2 meV, which is four spacings of the lower half of the modes. The modes have Bose–Einstein statistics, and the structure is frozen at every temperature. Anharmonicity, the long free paths of sound waves, any electrons' heat and a film's interfaces are left out.", "known_error": "It usually reads low, and it failed its check on films. For about 55 bulk oxide glasses at room temperature, it gave a median 0.8 of the measured value, and 0.65 to 1.1 for eight in ten. About a quarter of those were measured as diffusivities, which we multiplied by our own heat capacities. For 19 oxide and nitride films the median was 0.8 too, but that range was 0.5 to 1.6, and it predicted the changes between one laboratory's films no better than assuming none. In–Zn and In–Ga–Zn oxides read 0.45 to 0.75, and no oxide of Hf or Zr could be checked. Other temperatures are nearly unchecked, and the cold values can be much lower still, as Si₃N₄'s was at 100 K.", "numerical_tests": "In tests on three to fourteen oxide cells each, other k-points, a higher cutoff or HSE06 moved the value at 300 K by under 2%. Twice the atoms moved Al₂O₃'s by 2%, and SiO₂'s by −1 ± 8%. VASP's force constants, with our own sum, agreed within 3% in two cells.", "cautions": ["Some of these results are doubtful; see the notes after them."], "at_300_k_w_per_m_k": 0.973, "its_standard_error_over_the_cells": 0.02, "by_cell_at_300_k_w_per_m_k": {"1": 1.04, "2": 0.994, "3": 0.903, "4": 0.983, "5": 0.94, "6": 0.984}, "thermal_diffusivity_at_300_k_mm2_per_s": 0.388, "by_temperature_w_per_m_k": {"100 K": 0.433, "150 K": 0.635, "200 K": 0.785, "250 K": 0.894, "300 K": 0.973, "400 K": 1.07, "500 K": 1.13, "600 K": 1.17}, "notes_on_the_results": {"cautions": ["In cell 6, some interpolated modes away from Γ are imaginary, and are left out."]}}, "minimum_thermal_conductivity": {"method": "Cahill and Pohl's formula, for comparison, with the speeds of sound from Voigt's averages of VASP's r²SCAN+rVV10 elastic constants. For those a learned potential proposed how the ions follow a strain.", "known_error": "For about 75 oxides and nitrides, the value at 300 K was a median 1.0 times the measured one, and 0.7 to 1.6 for eight in ten. Such cells' Young's moduli average about a fifth under the measured ones, so the speeds are probably a tenth low.", "longitudinal_and_transverse_speeds_km_per_s": [5.5, 2.98], "at_300_k_w_per_m_k": 1.1, "at_high_temperature_w_per_m_k": 1.2}, "thermodynamics": {"method": "Our harmonic sums over the same r²SCAN+rVV10 modes of our DFT code, at constant volume.", "known_error": "They weren't checked against measurements. They leave out anharmonicity, expansion, the glass transition and the configurational entropy.", "heat_capacity_j_per_g_k": {"100 K": 0.185, "150 K": 0.293, "200 K": 0.38, "250 K": 0.445, "300 K": 0.494, "400 K": 0.557, "500 K": 0.594, "600 K": 0.616}, "vibrational_entropy_at_300_k_j_per_k_and_mole_of_atoms": 17.9, "zero_point_energy_mev_per_atom": 73.6}, "vibrations": {"method": "Our sums over the same harmonic r²SCAN+rVV10 modes and Allen–Feldman diffusivities of our DFT code, with the cells pooled. A participation ratio is 1 where all atoms share a mode's energy equally.", "known_error": "They weren't checked against measurements. In four cells of various glasses, VASP's wavenumbers agreed within about 5 cm⁻¹ (root mean square). So small a cell describes the lowest band poorly, and overstates a localised mode's participation ratio.", "columns": ["per cent of the modes", "their mean diffusivity in mm²/s", "per cent of the conductivity at 300 K", "their mean participation ratio at Γ", "per cent of the infrared intensity at Γ, by the Born charges of every cell"], "by_wavenumber_per_cm": {"0 to 50": [1.1, 1.119, 4.4, 0.22, 0.1], "50 to 100": [5.3, 0.566, 10.5, 0.23, 0.6], "100 to 150": [7.4, 0.442, 11.2, 0.33, 1.6], "150 to 200": [8.4, 0.414, 11.6, 0.41, 2.8], "200 to 250": [8.9, 0.409, 11.6, 0.44, 5.5], "250 to 300": [8.6, 0.391, 10.3, 0.45, 8.1], "300 to 350": [8.1, 0.371, 8.7, 0.45, 10.4], "350 to 400": [7.3, 0.341, 6.8, 0.43, 8.5], "400 to 450": [7.2, 0.319, 5.8, 0.42, 11.0], "450 to 500": [6.8, 0.295, 4.7, 0.39, 10.1], "500 to 550": [6.2, 0.28, 3.7, 0.36, 10.1], "550 to 600": [5.4, 0.284, 3.0, 0.31, 9.2], "600 to 650": [4.7, 0.282, 2.3, 0.32, 7.1], "650 to 700": [3.5, 0.268, 1.5, 0.27, 5.2], "700 to 750": [2.3, 0.315, 1.0, 0.27, 2.9], "750 to 800": [2.6, 0.356, 1.1, 0.27, 2.2], "800 to 850": [2.2, 0.347, 0.9, 0.21, 1.5], "850 to 900": [2.1, 0.292, 0.6, 0.16, 1.6], "900 to 950": [1.3, 0.203, 0.2, 0.1, 1.0], "950 to 1000": [0.5, 0.121, 0.0, 0.05, 0.5]}}, "dielectric_response": {"method": "Perturbation theory in r²SCAN+rVV10 by our DFT code, on a shifted 2×2×2 mesh, with the ions' part from the harmonic modes at Γ. One soft mode can dominate that part in a cell, so these are medians over every cell.", "known_error": "These weren't themselves checked against measurements. In 356 oxide cells both constants were a median 2% above those of a method in VASP, whose static constant erred by about 25% against measured oxides. That one was 1.6 to 1.8 times too high for five of nine films with much La or Zr, and only 0.4 to 0.6 of the four highest measured constants, those of Nb₂O₅, SrTa₂O₆, LaLuO₃ and a bismuth borate.", "electronic_dielectric_constant": 5.1, "static_dielectric_constant": 26.7, "mean_born_charges_e": {"O": -2.58, "Sc": 4.07, "Ta": 6.32, "Ti": 5.14, "Zr": 5.61}}, "run_times": ["r²SCAN+rVV10 relaxation, perturbation theory with a field and Allen–Feldman sums in our DFT code, 6 runs (98 to 101 atoms): 346 to 677 s each on 16 vCPUs (AMD EPYC)."]}